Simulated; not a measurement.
{"formula": "C13H14N4O4", "space_group": "P-1", "property": "electric field gradients and quadrupole couplings", "method": {"name": "r²SCAN+rVV10", "program": "dft", "known_error": "In our tests on 74 crystals, 83 quadrupole couplings of various elements lay typically 10% from the measured ones, and within 25% four times in five, though small ones can be far off."}, "notes": ["The gradients are for atoms at rest. Vzz is the tensor's principal value of largest size. A coupling is the size of eQVzz/h, for the isotope's tabulated quadrupole moment Q (Stone, IAEA, INDC(NDS)-0833, 2021). A site's number counts its element's sites in the structure's order.", "Our tests had no ²H, and no ¹⁴N in a molecule. Where water or a CH₃, NH₃ or NH₄ group turns, a measured coupling is an average, and can be far smaller."], "caution": "Some of these results are doubtful; see the notes after them.", "values": {"sites": {"C1": {"Vzz_1e21_V_per_m2": 1.37, "asymmetry": 0.16}, "C2": {"Vzz_1e21_V_per_m2": 3.58, "asymmetry": 0.57}, "C3": {"Vzz_1e21_V_per_m2": 3.97, "asymmetry": 0.6}, "C4": {"Vzz_1e21_V_per_m2": 3.51, "asymmetry": 0.19}, "C5": {"Vzz_1e21_V_per_m2": 2.54, "asymmetry": 0.35}, "C6": {"Vzz_1e21_V_per_m2": 4.1, "asymmetry": 0.42}, "C7": {"Vzz_1e21_V_per_m2": 2.51, "asymmetry": 0.27}, "C8": {"Vzz_1e21_V_per_m2": -3.05, "asymmetry": 0.66}, "C9": {"Vzz_1e21_V_per_m2": 0.95, "asymmetry": 0.29}, "C10": {"Vzz_1e21_V_per_m2": 0.81, "asymmetry": 0.67}, "C11": {"Vzz_1e21_V_per_m2": 3.73, "asymmetry": 0.08}, "C12": {"Vzz_1e21_V_per_m2": 3.4, "asymmetry": 0.24}, "C13": {"Vzz_1e21_V_per_m2": 3.11, "asymmetry": 0.09}, "H1": {"Vzz_1e21_V_per_m2": 2.95, "asymmetry": 0.02, "isotope": "2H", "quadrupole_coupling_size_MHz": 0.204, "highest_NQR_line_MHz": 0.154}, "H2": {"Vzz_1e21_V_per_m2": 2.88, "asymmetry": 0.1, "isotope": "2H", "quadrupole_coupling_size_MHz": 0.199, "highest_NQR_line_MHz": 0.154}, "H3": {"Vzz_1e21_V_per_m2": 0.64, "asymmetry": 0.54, "isotope": "2H", "quadrupole_coupling_size_MHz": 0.044, "highest_NQR_line_MHz": 0.039}, "H4": {"Vzz_1e21_V_per_m2": 2.72, "asymmetry": 0.04, "isotope": "2H", "quadrupole_coupling_size_MHz": 0.188, "highest_NQR_line_MHz": 0.143}, "H5": {"Vzz_1e21_V_per_m2": 3.17, "asymmetry": 0.19, "isotope": "2H", "quadrupole_coupling_size_MHz": 0.219, "highest_NQR_line_MHz": 0.175}, "H6": {"Vzz_1e21_V_per_m2": 2.74, "asymmetry": 0.03, "isotope": "2H", "quadrupole_coupling_size_MHz": 0.189, "highest_NQR_line_MHz": 0.143}, "H7": {"Vzz_1e21_V_per_m2": 2.78, "asymmetry": 0.04, "isotope": "2H", "quadrupole_coupling_size_MHz": 0.192, "highest_NQR_line_MHz": 0.146}, "H8": {"Vzz_1e21_V_per_m2": 2.93, "asymmetry": 0.05, "isotope": "2H", "quadrupole_coupling_size_MHz": 0.203, "highest_NQR_line_MHz": 0.155}, "H9": {"Vzz_1e21_V_per_m2": 2.83, "asymmetry": 0.04, "isotope": "2H", "quadrupole_coupling_size_MHz": 0.196, "highest_NQR_line_MHz": 0.149}, "H10": {"Vzz_1e21_V_per_m2": 2.82, "asymmetry": 0.04, "isotope": "2H", "quadrupole_coupling_size_MHz": 0.195, "highest_NQR_line_MHz": 0.148}, "H11": {"Vzz_1e21_V_per_m2": 2.77, "asymmetry": 0.03, "isotope": "2H", "quadrupole_coupling_size_MHz": 0.191, "highest_NQR_line_MHz": 0.145}, "H12": {"Vzz_1e21_V_per_m2": 2.88, "asymmetry": 0.21, "isotope": "2H", "quadrupole_coupling_size_MHz": 0.199, "highest_NQR_line_MHz": 0.159}, "H13": {"Vzz_1e21_V_per_m2": 2.84, "asymmetry": 0.03, "isotope": "2H", "quadrupole_coupling_size_MHz": 0.196, "highest_NQR_line_MHz": 0.149}, "H14": {"Vzz_1e21_V_per_m2": 2.88, "asymmetry": 0.03, "isotope": "2H", "quadrupole_coupling_size_MHz": 0.199, "highest_NQR_line_MHz": 0.151}, "O1": {"Vzz_1e21_V_per_m2": -21.8, "asymmetry": 0.71, "isotope": "17O", "quadrupole_coupling_size_MHz": 13.5, "highest_NQR_line_MHz": 3.75}, "O2": {"Vzz_1e21_V_per_m2": -13.9, "asymmetry": 0.24, "isotope": "17O", "quadrupole_coupling_size_MHz": 8.59, "highest_NQR_line_MHz": 2.55}, "O3": {"Vzz_1e21_V_per_m2": 11.4, "asymmetry": 0.21, "isotope": "17O", "quadrupole_coupling_size_MHz": 7.07, "highest_NQR_line_MHz": 2.1}, "O4": {"Vzz_1e21_V_per_m2": -22.3, "asymmetry": 0.63, "isotope": "17O", "quadrupole_coupling_size_MHz": 13.8, "highest_NQR_line_MHz": 3.88}, "N1": {"Vzz_1e21_V_per_m2": -4.98, "asymmetry": 0.81, "Vzz_axis": "towards a neighbouring H", "isotope": "14N", "quadrupole_coupling_size_MHz": 2.46, "highest_NQR_line_MHz": 2.34}, "N2": {"Vzz_1e21_V_per_m2": -2.39, "asymmetry": 0.1, "Vzz_axis": "at 61° to its shortest bond (to O)", "isotope": "14N", "quadrupole_coupling_size_MHz": 1.18, "highest_NQR_line_MHz": 0.916}, "N3": {"Vzz_1e21_V_per_m2": -7.16, "asymmetry": 0.31, "Vzz_axis": "at 56° to its shortest bond (to C)", "isotope": "14N", "quadrupole_coupling_size_MHz": 3.54, "highest_NQR_line_MHz": 2.93}, "N4": {"Vzz_1e21_V_per_m2": -6.91, "asymmetry": 0.42, "Vzz_axis": "at 86° to the line to its nearest atom, an H", "isotope": "14N", "quadrupole_coupling_size_MHz": 3.41, "highest_NQR_line_MHz": 2.92}}}, "structure": {"cell": {"a": 6.843, "b": 7.24, "c": 12.915, "alpha": 90.9, "beta": 93.1, "gamma": 98.4}, "sites": [["C", "2i", 0.0003, 0.3605, 0.1684], ["C", "2i", 0.0902, 0.9479, 0.2405], ["C", "2i", 0.0872, 0.7345, 0.9203], ["C", "2i", 0.1243, 0.135, 0.4034], ["C", "2i", 0.2181, 0.0524, 0.3262], ["C", "2i", 0.1977, 0.4414, 0.1663], ["C", "2i", 0.2058, 0.3402, 0.9978], ["C", "2i", 0.2375, 0.2388, 0.4819], ["C", "2i", 0.2967, 0.8273, 0.9261], ["C", "2i", 0.3073, 0.5402, 0.2587], ["C", "2i", 0.4243, 0.072, 0.3299], ["C", "2i", 0.4429, 0.2583, 0.4879], ["C", "2i", 0.465, 0.8273, 0.5888], ["H", "2i", 0.0351, 0.8803, 0.5997], ["H", "2i", 0.083, 0.6256, 0.7638], ["H", "2i", 0.0866, 0.8416, 0.0958], ["H", "2i", 0.2072, 0.5686, 0.3177], ["H", "2i", 0.2375, 0.2706, 0.8469], ["H", "2i", 0.3022, 0.9784, 0.919], ["H", "2i", 0.3708, 0.803, 1.0005], ["H", "2i", 0.3053, 0.8123, 0.5849], ["H", "2i", 0.3777, 0.7763, 0.864], ["H", "2i", 0.3928, 0.6711, 0.2362], ["H", "2i", 0.413, 0.4545, 0.2917], ["H", "2i", 0.4429, 0.415, 0.9122], ["H", "2i", 0.4977, 0.0083, 0.2695], ["H", "2i", 0.5273, 0.3388, 0.5507], ["O", "2i", 0.0456, 0.685, 0.4499], ["O", "2i", 0.0878, 0.0994, 0.7494], ["O", "2i", 0.1837, 0.9163, 0.1585], ["O", "2i", 0.2365, 0.4348, 0.6245], ["N", "2i", 0.0159, 0.2542, 0.9949], ["N", "2i", 0.1361, 0.3357, 0.5581], ["N", "2i", 0.2996, 0.4323, 0.0817], ["N", "2i", 0.3069, 0.334, 0.9125]], "relaxed_in": "r²SCAN+rVV10", "starting_structure": "a measured one from the Crystallography Open Database"}, "ground_state": {"method": "r²SCAN+rVV10", "program": "dft", "energy_above_hull_meV_per_atom": 256, "magnetic_order": "none"}, "notes_on_the_results": {"notes": ["By Löwdin's projections, N1's p orbital along the axis of Vzz holds 1.48 electrons, and the two across it 1.25 each on average; N3's p orbital along the axis of Vzz holds 1.57 electrons, and the two across it 1.21 each on average; N4's p orbital along the axis of Vzz holds 1.65 electrons, and the two across it 1.29 each on average. These counts move charge from anions to cations, so they compare only between sites with like neighbours, and to about 0.03 electron. In our tests such counts followed large changes of a gradient, but not always those of about 10%.", "Where the asymmetry is near 1, Vzz's sign and axis say little.", "The remaining notes are on the crystal's structure and ground state.", "Its volume ends 8% smaller than in the measured structure from which it began. The calculation leaves out thermal and zero-point expansion.", "In our tests on crystals of molecules, so narrow a gap in r²SCAN+rVV10 was typically 25 to 40% narrower than HSE06's, which may itself be too narrow."]}, "run_times": {"this_property": ["r²SCAN+rVV10 single point with electric field gradients (70 atoms, 64 k-points): 21 s on 16 vCPUs (AMD EPYC).", "r²SCAN+rVV10 single point (70 atoms, 64 k-points): 28 s on 16 vCPUs (AMD EPYC).", "Together these used 13 vCPU-minutes."]}}